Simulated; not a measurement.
{"kind": "a ferroelectric domain wall in a random alloy", "material": "Zn₀.₅₈₃Mg₀.₄₁₇O", "phase": "wurtzite (P6₃mc), whose non-polar parent has flat hexagonal layers. That phase is assumed, and needn't be the stable one, nor switch in practice", "condition": "on its own relaxed lattice", "wall": "180° wall on (21-30), an IDB* with a kink every 2½ cells, whose step moves those kinks", "method": "Plane-wave PAW DFT at 0 K, with no applied field and no zero-point energy, in the DFT code, whose builds are named with the runs below. The main method is r²SCAN+rVV10, on whose forces the structures were relaxed. The periodic cell has 216 sites and two walls, and is 29 Å long. It holds one random arrangement (number 2), with the guests spread evenly over the planes, and its lattice is the single domain's, relaxed in the host's shape. The wall's energy is the mean of four walls, from two cells in which the domains have changed places, so that the alloy's local preference for either domain cancels. One wall was then put at four places, 1.1 Å apart, which climbing elastic bands join. The learned potential PET-MAD proposed starts and steps. It relaxed 6 shaken copies of each single domain, 11 of each place of the wall and several starting paths for each band, and DFT tried the lowest. A copy of a single domain in which a row had reversed wasn't counted, though in a rich alloy one can be lower. The values in r²SCAN, PBEsol, LDA and HSE06 are single points on the main method's structures, stretched as each one's lattice of the pure host is, which tend to agree better than separate relaxations would. In a rich alloy the pure host's stretch leaves the other methods under stress. The DFT code's energies are on a shifted 2×2×1 k-mesh, at a cutoff of 540 eV (510 in HSE06). Its search for lower electronic states was on for each of those points, which were closed shells, without spin. Each step reverses only two columns, so its barrier goes by the few cations in those, and no mean is given.", "numerical_checks": "One arrangement in a small cell is only a sample. Along one series of AlScN the wall's energy strayed from a smooth trend by up to about 20%. Barriers hold only for the cell that is named, since in AlN eight lone defects' effects on one changed by 100% of their mean size, on average, in a cell of twice the area.", "series": ["The 180° wall on (21-30), an IDB* with a kink every 2½ cells, whose step moves those kinks, in ZnO alloyed with Mg, in arrangement 2, changing the share of its Zn that is replaced", "The 180° wall on (21-30), an IDB* with a kink every 2½ cells, whose step moves those kinks, in ZnO with about 42% of its Zn replaced, in arrangement 2, changing the guests"], "lab_check": "No measured barrier or binding energy was found, nor any directly measured wall energy, so those are unchecked. The main method met five of six marks on walls' structure and gap, which were set beforehand. At GaN's (10-10) wall one domain's Ga layers lie 7.5 pm along c from the other's N layers, against a measured 8 ± 1 (7% less), and the wall expands by 4.7 pm, against 0 ± 4, which is the miss (1.7% of the planes' spacing; Labat et al., doi:10.1021/acsnano.5b03857). That plane is lower than (11-20), as is seen. The gap there is unchanged within 0.4%, where luminescence suggests a fall of 0.55% (arXiv:1607.04036). That met its mark only barely, so small changes of a gap shouldn't be trusted. In GaN with 31% Sc, the steps between facing columns are 2% larger for the metals, and 15% smaller for N, than those imaged in a film that its authors modelled at that share (arXiv:2312.08645).", "wall_energy_mJ_per_m2": {"r²SCAN+rVV10": 186, "r²SCAN": 171, "PBEsol": 166, "LDA": 189, "HSE06": 152}, "agreement": "The methods agree on the sign of the wall's energy, and span 20% of the largest value.", "frame": "The wall lies in the xy plane, with the domain A above it and B below, and a step moves it upwards, so that B grows. From the non-polar parent, A's cations are shifted against its anions towards +x, and B's towards −x, and at a 90° wall both towards +z as well. A row is a line of atoms along x.", "steps": [{"band": 1, "cations_in_the_rows_that_reverse": {"Mg": 2, "Zn": 2}, "barrier_upwards_and_downwards_eV": {"r²SCAN+rVV10": [0.371, 0.386], "r²SCAN": [0.376, 0.392], "PBEsol": [0.344, 0.361], "LDA": [0.371, 0.389], "HSE06": [0.397, 0.417]}}, {"band": 2, "cations_in_the_rows_that_reverse": {"Mg": 2, "Zn": 2}, "barrier_upwards_and_downwards_eV": {"r²SCAN+rVV10": [0.541, 0.528], "r²SCAN": [0.542, 0.53], "PBEsol": [0.509, 0.493], "LDA": [0.543, 0.525], "HSE06": [0.548, 0.537]}}, {"band": 3, "cations_in_the_rows_that_reverse": {"Zn": 3, "Mg": 1}, "barrier_upwards_and_downwards_eV": {"r²SCAN+rVV10": [0.411, 0.424], "r²SCAN": [0.409, 0.422], "PBEsol": [0.415, 0.419], "LDA": [0.461, 0.453], "HSE06": [0.409, 0.412]}}], "in_r²SCAN+rVV10": {"lattice_Å": {"a": 3.243, "c": 5.144}, "shift_between_the_domains_as_a_share_of_the_pure_host's": 0.952, "wall's_area_in_the_cell_Å2": 88.3, "pure_host's_wall_energy_mJ_per_m2": 209, "bonds_and_charges": {"about": "An ion's neighbours are the counter-ions within 1.27 times the mean of its three shortest bonds.", "in_a_single_domain": {"Mg": {"ions_by_number_of_neighbours": {"4": 45}, "shortest_mean_longest_bond_Å": [1.95, 1.962, 1.977], "least_and_most_Bader_charge": [1.73, 1.74]}, "O": {"least_and_most_Bader_charge": [-1.72, -1.29]}, "Zn": {"ions_by_number_of_neighbours": {"4": 63}, "shortest_mean_longest_bond_Å": [1.957, 1.973, 1.994], "least_and_most_Bader_charge": [1.26, 1.28]}}, "within_2.9_Å_of_the_walls": {"Mg": {"ions_by_number_of_neighbours": {"4": 20}, "shortest_mean_longest_bond_Å": [1.931, 1.96, 2.009], "least_and_most_Bader_charge": [1.73, 1.74]}, "O": {"least_and_most_Bader_charge": [-1.72, -1.3]}, "Zn": {"ions_by_number_of_neighbours": {"4": 28}, "shortest_mean_longest_bond_Å": [1.932, 1.971, 2.052], "least_and_most_Bader_charge": [1.26, 1.28]}}}}, "gap_on_the_k-mesh,_which_misses_Γ,_in_a_single_domain_and_with_the_walls_eV": {"r²SCAN+rVV10": [2.93, 2.92], "HSE06": [4.14, 4.12]}, "structure_in_r²SCAN+rVV10": {"about": "The atoms within 2.9 Å of the plane where the domains were joined, in Å.", "cell": [[10.287, 0.0, 0.0], [0.0, 8.581, 0.0], [0.041, 3.048, 28.797]], "atoms": ["Mg -0.336 2.468 -2.875", "O 2.840 2.455 -2.872", "Mg 4.813 2.450 -2.846", "O 7.981 2.466 -2.876", "Zn 2.223 4.292 -2.524", "O 0.246 4.293 -2.502", "Zn 7.364 4.302 -2.492", "O 5.390 4.294 -2.523", "Zn -0.341 7.978 -1.785", "O 2.860 7.966 -1.821", "Mg 4.825 7.994 -1.797", "O 7.956 7.963 -1.796", "Zn 2.249 1.203 -1.496", "O 0.217 1.240 -1.470", "Zn 7.411 1.232 -1.481", "O 5.386 1.233 -1.454", "Mg -0.293 4.952 -0.744", "O 2.774 4.921 -0.753", "Zn 4.826 4.925 -0.765", "O 7.995 4.930 -0.753", "Mg 2.283 6.767 -0.398", "O 0.289 6.763 -0.392", "Zn 7.379 6.726 -0.393", "O 5.336 6.759 -0.379", "Mg 0.303 1.837 0.394", "O 2.304 1.823 0.385", "Mg 5.469 1.860 0.391", "O 7.477 1.843 0.397", "Zn 2.865 3.647 0.741", "O -0.225 3.669 0.733", "Zn 8.033 3.669 0.769", "O 4.899 3.673 0.743", "Zn 0.331 7.373 1.479", "O 2.376 7.355 1.461", "Mg 5.428 7.358 1.489", "O 7.429 7.349 1.472", "Zn 2.918 0.613 1.802", "O -0.264 0.611 1.801", "Zn 8.047 0.587 1.799", "O 4.896 0.628 1.789", "Zn 0.356 4.272 2.488", "O 2.338 4.286 2.515", "Mg 5.466 4.308 2.492", "O 7.436 4.292 2.514", "Mg 2.897 6.128 2.867", "O -0.236 6.123 2.867", "Zn 8.069 6.127 2.859", "O 4.861 6.125 2.881"]}, "run_times": ["r²SCAN+rVV10 relaxation of the unit cell, with starts or steps proposed by the learned potential PET-MAD, and its Berry phases (4 atoms): 22 s on 8 vCPUs (AMD EPYC).", "r²SCAN+rVV10 relaxations and elastic bands of a clean wall in the DFT code, with starts or steps proposed by the learned potential PET-MAD (108 atoms): 1,025 s on 8 vCPUs (AMD EPYC).", "r²SCAN+rVV10 single points, with a search for lower electronic states (108 atoms): 145 s on 8 vCPUs (AMD EPYC).", "r²SCAN+rVV10 relaxations of the alloy's two single domains, in the DFT code, with starts or steps proposed by the learned potential PET-MAD (216 atoms): 356 s on 16 vCPUs (Intel Xeon 6975P-C).", "r²SCAN+rVV10 relaxations of the alloy with the wall at one place, in the DFT code, with starts or steps proposed by the learned potential PET-MAD, 5 runs (216 atoms): 289 to 719 s each on 16 vCPUs (Intel Xeon).", "r²SCAN+rVV10 elastic bands of one step of the wall, in the DFT code, with starts or steps proposed by the learned potential PET-MAD, 3 runs (216 atoms): 1,093 to 4,453 s each on 16 vCPUs (Intel Xeon).", "r²SCAN+rVV10 single points, with a search for lower electronic states (216 atoms): 1,929 s on 16 vCPUs (Intel Xeon).", "r²SCAN relaxation of the unit cell, with starts or steps proposed by the learned potential PET-MAD, and its Berry phases (4 atoms): 23 s on 8 vCPUs (AMD EPYC).", "r²SCAN single points, with a search for lower electronic states (216 atoms): 561 s on 16 vCPUs (AMD EPYC).", "PBEsol relaxation of the unit cell, with starts or steps proposed by the learned potential PET-MAD, and its Berry phases (4 atoms): 19 s on 8 vCPUs (AMD EPYC).", "PBEsol single points, with a search for lower electronic states (216 atoms): 842 s on 16 vCPUs (Intel Xeon).", "LDA relaxation of the unit cell, with starts or steps proposed by the learned potential PET-MAD, and its Berry phases (4 atoms): 22 s on 8 vCPUs (AMD EPYC).", "LDA single points, with a search for lower electronic states (216 atoms): 800 s on 16 vCPUs (Intel Xeon).", "HSE06 relaxation of the unit cell, with starts or steps proposed by the learned potential PET-MAD (4 atoms): 25 s on 8 vCPUs (AMD EPYC).", "HSE06 single points, with a search for lower electronic states (216 atoms): 7,658 s on 32 vCPUs (Intel Xeon)."]}